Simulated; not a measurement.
{"formula": "CdZnSe2", "space_group": "Pmn2_1", "property": "spontaneous polarisation and its reversal", "method": {"name": "r²SCAN+rVV10, by the Berry phase along a path from a relaxed non-polar structure, at 0 K", "program": "The DFT code, with our own scripts for that structure, the path, the branch and the barrier", "known_error": "In our tests on 22 ferroelectric phases, the polarisation at 0 K was typically 28% from the one measured at finite temperature and usually too high, by half or more in all five with barriers under 5 meV per atom. At worst it was 6.6 times the measured one in SrBi₂Ta₂O₉ and 3.5 times in Sn₂P₂S₆, or 1.9 and 2.3 times other published values, which we took up only after seeing those misses. No measurement tests the barrier or the field."}, "notes": ["The polarisation is the change from the reference, a non-polar structure halfway to the reversed crystal, on the one branch that the Berry phase follows over 7 points of a path from there to the crystal, which are interpolated and not relaxed. It is the charge that this route carries, and one that moves other atoms, or turns whole molecules, can give another size or the opposite sign.", "The reference was relaxed with its symmetry held, and is given with its own axes, origin and order of sites.", "The shifts of the crystal's sites run from the reference to the crystal, and are measured from the mean of the Se atoms.", "The reference is the top of the path. Another route could be easier.", "The ideal field comes from the path's steepest slope of the energy against the polarisation, with the whole crystal turning over at once. Real crystals switch at far lower fields, by moving the walls between domains, if they don't break down first.", "Of four far references that were found, DFT was given only the one that a learned potential, PET-OMat, chose after relaxing each itself. No value here is the potential's.", "The remaining notes are on the crystal's structure and ground state.", "The gap in r²SCAN+rVV10 is typically 20 to 30% too narrow, by our tests."], "caution": "Some of these results are doubtful; see the notes after them.", "structure": {"cell": {"a": 4.119, "b": 7.26, "c": 6.751}, "sites": [["Cd", "2a", 0, 0.0935, 0], ["Zn", "2a", 0, 0.4228, 0.4973], ["Se", "2a", 0, 0.1042, 0.6106], ["Se", "2a", 0, 0.4351, 0.1325]], "relaxed_in": "r²SCAN+rVV10", "starting_structure": "a calculated one from the Alexandria database"}, "values": {"spontaneous_polarisation_μC_per_cm2": 52.8, "switching_barrier_upper_bound_meV_per_atom": 139, "polar_well_depth_upper_bound_meV_per_atom": 139, "ideal_switching_field_upper_bound_MV_per_cm": 30.6, "its_components_along_the_axes_μC_per_cm2": {"c": -52.8}, "quanta_between_branches_μC_per_cm2": {"c": 53.6}, "shifts_along_the_polarisation_Å": {"Cd": 0.82, "Zn": 0.84, "Se1": 0.07, "Se2": -0.07}, "reference_band_gap_eV": 0.55, "reference_energy_above_the_crystal_meV_per_atom": 139, "reference_structure": {"space_group": "Pmmn", "origin_choice": 2, "cell": {"a": 4.311, "b": 5.967, "c": 7.653}, "sites": [["Cd", "2a", 0.25, 0.25, 0.0904], ["Zn", "2b", 0.25, 0.75, 0.4207], ["Se", "2a", 0.25, 0.25, 0.4329], ["Se", "2b", 0.25, 0.75, 0.1045]]}}, "ground_state": {"method": "r²SCAN+rVV10", "program": "dft", "energy_above_hull_meV_per_atom": 17, "magnetic_order": "none"}, "notes_on_the_results": {"notes": ["The path has a gap at every point that was calculated.", "The search went on to far references, which take a large shear, or a shift of over 1.2 Å for some atom or 0.56 Å as a root mean square. Their paths' values are printed only for comparison, since a real crystal may well not switch by so long a route.", "A far one, in space group Pnnm, lies 193 meV per atom above the crystal. Its unrelaxed path's barrier is 209 meV per atom, and it carries 54.3 μC/cm².", "The remaining notes are on the crystal's structure and ground state.", "Another structure of this formula, one built by analogy in space group I-42d, lies 13 meV per atom below the crystal."]}, "run_times": {"this_property": ["r²SCAN+rVV10 relaxation, 4 runs (8 atoms): from 6 s (54 k-points, 2 steps) to 27 s (54 k-points, 12 steps) on 4 vCPUs (AMD EPYC), summing to 67 s.", "r²SCAN+rVV10 single point, 2 runs (8 atoms): 11 s (224 k-points) and 13 s (200 k-points) on 4 vCPUs (AMD EPYC).", "r²SCAN+rVV10 single point with band energies (8 atoms, 120 k-points, bands at 135 k-points): 8 s on 16 vCPUs (AMD EPYC).", "r²SCAN+rVV10 single point with band energies, 3 runs (8 atoms): from 7 s (120 k-points, bands at 4 k-points) to 15 s (54 k-points, bands at 88 k-points) on 4 vCPUs (AMD EPYC), summing to 29 s.", "r²SCAN+rVV10 single point with Berry-phase polarisation, 17 runs (8 atoms): from 31 s (200 k-points) to 71 s (270 k-points) on 4 vCPUs (AMD EPYC), summing to 15 min.", "The learned potential PET-OMat, screening of polarisation-switching paths (8 atoms, 4 paths): 18 s on 4 vCPUs (AMD EPYC).", "Together these used 70 vCPU-minutes."]}}